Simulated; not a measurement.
{"material": "amorphous Si₅₁B₂₅Zr₁₇Ca₇ oxynitride with 26% N", "family": "silicate glasses and oxynitrides", "design": {"base": "Si", "second": "Ca", "second_percent": 7, "third": "Zr", "third_percent": 17, "fourth": "B", "fourth_percent": 25, "nitrogen": 26}, "nominal_atomic_percent": {"B": 9.63, "Ca": 2.7, "N": 15.99, "O": 45.51, "Si": 19.64, "Zr": 6.55}, "method": "One cell of this glass, which learned potentials quenched from the melt and DFT then relaxed. One cell's values scatter about the glass's. Springs kept the hot anions from pairing. So fast a quench leaves more disorder than a real glass has, and the composition may really crystallise or unmix. VASP then calculated the cells in r²SCAN+rVV10 at one k-point, without spin. A cell counts as relaxed if no force is over 0.15 eV/Å. A learned potential proposes how the ions follow a strain or a field, and directions in which it slides are pinned. That can leave one cell's modulus a fifth too high. The moduli are Voigt's averages, an upper bound. Neighbours are counted within 1.32 times the cation's usual distance to its three nearest anions, and their means are over the cations. The mean bond length averages each kind of bond's median. The formation energy is from the elements' crystals and molecules, whose runs had their own cutoff and k-meshes, with no correction. The electrons' responses are plain r²SCAN's. The spectrum is of independent electrons on a finer mesh, with the empty bands raised by HSE06's shift. Tauc's line is fitted where α is 30,000 to 200,000 per cm, and no gap is given where it ends well below the cells' lowest transitions. The index is at 633 nm, from ε∞ in a finite field, with that spectrum's dispersion.", "check_against_measurements": {"summary": "Against measurements on dense films and bulk glasses of oxides and oxynitrides, this method's mean error, and its root-mean-square error in a change, were: density 1% low and 5% (45 cases); Young's modulus 18% low and 21% (29 cases); index 1% high and 3% (34 cases); dielectric constant κ 3% low and 37% (76 cases); Tauc gap 13% low and 23% (31 cases, and 1 with no value). Over amorphous materials of all sorts, they were 1% high and 2% for 50 bond lengths, and 1% high and 13% for 53 coordination numbers. No formation energy or thermal conductivity was compared.", "properties": {"density": {"bar": "met", "least_change_taken_as_resolved": "12%"}, "Young's modulus": {"bar": "missed, with an error in a change of 21% (23% among films), against a bar of 11% and 64% for predicting no change", "least_change_taken_as_resolved": "26%"}, "refractive index": {"bar": "missed, with an error in a change of 4.1% among films, against a bar of 3.5% and 19% for predicting no change", "least_change_taken_as_resolved": "7%"}, "dielectric constant κ": {"bar": "missed, with an error in a change of 37% (45% among films), against a bar of 15% and 90% for predicting no change", "least_change_taken_as_resolved": "57%"}, "Tauc gap": {"bar": "missed, with an error in a change of 23%, against a bar of 9% and 39% for predicting no change", "least_change_taken_as_resolved": "26%"}, "mean bond length": {"bar": "missed, with an error in a change of 2.7% among films, against a bar of 2% and 22% for predicting no change", "least_change_taken_as_resolved": "4%"}, "mean coordination number": {"bar": "missed, with an error in a change of 13% (15% among films), against a bar of 10% and 69% for predicting no change", "least_change_taken_as_resolved": "17%"}}}, "caution": "Some of these results are doubtful; see the notes after them.", "atoms_in_the_cell": {"B": 10, "Ca": 3, "N": 16, "O": 46, "Si": 20, "Zr": 6}, "density_g_per_cm3": 2.817, "youngs_modulus_gpa": 72.434, "mean_coordination": 4.077, "mean_bond_length_angstrom": 1.792, "formation_energy_ev_per_atom": -2.46, "bulk_modulus_gpa": 53.988, "shear_modulus_gpa": 28.375, "failures": [], "structure_from_the_learned_potential": {"cubic_cell_side_angstrom": 11.096, "positions_angstrom": {"B": [[0.116, 6.608, 3.189], [8.636, 3.163, 3.291], [1.338, 10.772, 5.515], [8.102, 6.522, 9.953], [6.631, 6.812, 5.243], [1.989, 3.518, 1.091], [8.184, 6.314, 7.219], [4.238, 7.404, 5.498], [3.968, 9.59, 0.058], [3.941, 2.224, 1.996]], "Ca": [[9.353, 3.586, 10.718], [8.033, 9.818, 2.315], [3.819, 5.945, 10.506]], "N": [[6.579, 9.513, 9.234], [6.866, 6.649, 6.633], [3.221, 7.596, 6.237], [0.072, 7.782, 10.904], [8.556, 6.532, 8.573], [5.158, 2.857, 2.26], [1.401, 9.313, 5.34], [8.991, 5.964, 11.001], [9.582, 9.18, 9.403], [7.254, 2.671, 0.258], [3.246, 10.586, 10.495], [7.776, 0.162, 8.013], [2.866, 2.402, 1.033], [0.521, 1.051, 2.018], [6.891, 7.098, 10.516], [5.23, 4.325, 10.928]], "O": [[8.26, 0.056, 10.655], [0.175, 5.293, 9.355], [0.65, 7.568, 7.409], [9.755, 10.524, 3.462], [10.918, 6.114, 1.948], [6.571, 0.308, 1.462], [4.55, 2.819, 8.125], [1.887, 0.841, 8.424], [5.344, 7.141, 4.815], [1.044, 3.655, 2.074], [5.024, 7.118, 8.654], [2.477, 0.395, 5.441], [0.738, 2.823, 9.656], [11.07, 2.517, 4.356], [6.983, 4.815, 1.936], [5.791, 10.18, 3.562], [10.202, 1.098, 8.626], [6.464, 4.874, 8.46], [9.637, 3.025, 2.286], [2.272, 9.422, 8.049], [8.943, 7.763, 1.755], [8.181, 2.781, 8.722], [4.464, 5.245, 6.917], [10.252, 10.04, 1.013], [0.475, 2.568, 6.997], [7.714, 2.209, 3.449], [3.514, 8.658, 3.55], [3.796, 0.997, 2.703], [2.661, 4.607, 8.694], [2.928, 3.193, 6.279], [1.981, 4.53, 0.086], [9.203, 1.867, 6.302], [5.879, 8.015, 2.136], [1.311, 9.842, 2.645], [7.628, 6.624, 4.303], [10.346, 6.411, 4.221], [8.737, 4.244, 4.151], [9.117, 5.799, 6.338], [0.134, 0.265, 5.783], [5.957, 0.985, 9.857], [1.268, 7.312, 3.402], [0.798, 10.405, 10.193], [5.325, 1.578, 5.203], [4.487, 8.393, 10.668], [4.845, 0.014, 7.623], [4.06, 9.814, 1.435]], "Si": [[1.872, 8.433, 6.773], [3.603, 3.991, 7.458], [0.054, 2.51, 2.719], [6.125, 11.024, 8.534], [5.823, 8.116, 9.718], [0.551, 1.779, 8.404], [10.752, 1.823, 5.781], [10.692, 9.404, 10.67], [4.868, 9.144, 2.75], [1.375, 4.319, 9.659], [2.127, 10.509, 9.229], [10.079, 6.934, 0.818], [7.035, 1.002, 0.099], [8.986, 5.716, 4.718], [5.684, 5.992, 7.661], [1.892, 8.753, 3.799], [8.242, 10.15, 9.305], [6.108, 3.686, 1.124], [8.773, 1.541, 7.864], [10.899, 10.655, 2.405]], "Zr": [[7.252, 6.674, 1.417], [5.957, 1.236, 3.377], [3.883, 1.373, 6.432], [2.441, 0.376, 1.309], [10.521, 7.145, 8.904], [6.127, 3.224, 9.472]]}}, "structure_relaxed_by_dft": {"cubic_cell_side_angstrom": 11.064, "positions_angstrom": {"B": [[0.141, 6.582, 3.126], [8.629, 3.169, 3.294], [1.302, 10.722, 5.489], [8.036, 6.472, 9.91], [6.616, 6.762, 5.194], [2.018, 3.517, 1.108], [8.16, 6.283, 7.18], [4.215, 7.369, 5.428], [3.965, 9.572, 0.05], [3.952, 2.22, 2.038]], "Ca": [[9.327, 3.548, 10.695], [8.013, 9.739, 2.382], [3.823, 5.972, 10.509]], "N": [[6.547, 9.501, 9.2], [6.843, 6.582, 6.582], [3.212, 7.536, 6.196], [0.039, 7.737, 10.835], [8.52, 6.474, 8.535], [5.163, 2.85, 2.329], [1.383, 9.265, 5.298], [8.916, 5.899, 10.965], [9.534, 9.155, 9.341], [7.229, 2.661, 0.292], [3.245, 10.56, 10.444], [7.72, 0.199, 7.987], [2.902, 2.411, 1.055], [0.525, 1.064, 1.962], [6.846, 7.077, 10.472], [5.243, 4.367, 10.984]], "O": [[8.248, 0.072, 10.616], [0.145, 5.253, 9.359], [0.654, 7.501, 7.354], [9.746, 10.523, 3.445], [10.888, 6.061, 1.9], [6.57, 0.28, 1.486], [4.494, 2.822, 8.142], [1.877, 0.818, 8.359], [5.331, 7.098, 4.761], [1.083, 3.656, 2.103], [4.986, 7.144, 8.583], [2.436, 0.391, 5.39], [0.803, 2.801, 9.64], [11.054, 2.481, 4.338], [7.028, 4.767, 2.018], [5.789, 10.132, 3.595], [10.151, 1.143, 8.628], [6.378, 4.903, 8.519], [9.619, 3.032, 2.271], [2.272, 9.367, 8.002], [8.908, 7.715, 1.729], [8.123, 2.809, 8.714], [4.463, 5.213, 6.853], [10.219, 9.989, 0.994], [0.465, 2.576, 6.98], [7.715, 2.204, 3.47], [3.515, 8.629, 3.527], [3.8, 0.971, 2.723], [2.655, 4.65, 8.669], [2.884, 3.188, 6.272], [2.009, 4.53, 0.097], [9.163, 1.894, 6.294], [5.88, 8.004, 2.118], [1.321, 9.835, 2.617], [7.629, 6.609, 4.26], [10.346, 6.427, 4.17], [8.771, 4.232, 4.17], [9.132, 5.831, 6.304], [0.106, 0.251, 5.806], [5.918, 0.985, 9.87], [1.303, 7.286, 3.307], [0.788, 10.353, 10.121], [5.293, 1.591, 5.24], [4.458, 8.363, 10.637], [4.775, 0.029, 7.642], [4.08, 9.809, 1.426]], "Si": [[1.87, 8.376, 6.723], [3.578, 3.998, 7.438], [0.068, 2.511, 2.7], [6.077, 11.013, 8.527], [5.793, 8.099, 9.676], [0.554, 1.779, 8.382], [10.709, 1.816, 5.767], [10.644, 9.363, 10.61], [4.869, 9.125, 2.741], [1.384, 4.324, 9.648], [2.128, 10.457, 9.179], [10.029, 6.875, 0.779], [7.023, 0.996, 0.128], [8.998, 5.724, 4.686], [5.646, 5.988, 7.628], [1.889, 8.729, 3.758], [8.207, 10.139, 9.262], [6.116, 3.672, 1.195], [8.719, 1.575, 7.85], [10.871, 10.64, 2.361]], "Zr": [[7.215, 6.614, 1.403], [5.961, 1.222, 3.423], [3.814, 1.362, 6.429], [2.465, 0.384, 1.301], [10.465, 7.111, 8.833], [6.074, 3.234, 9.496]]}}, "notes_on_the_results": {"known_limit": "Over the 6 cells of amorphous Si₅₁B₂₅Zr₁₇Ca₇ oxynitride with 26% N, 8 of the 58 B atoms have only two neighbours. The learned potential's fast quench often leaves such atoms, so boron's coordination here, and the properties that depend on it, needn't be a real glass's."}, "run_times": ["melt and quench on the learned potential PET-MAD-S 1.6 (with VASP's single points, to correct its pressure), 6 runs (96 to 102 atoms): 5,821 to 9,539 s each on 4 vCPUs (AMD EPYC).", "r²SCAN+rVV10 relaxation in VASP, 6 runs (96 to 102 atoms): 322 to 1,613 s each on 16 vCPUs (AMD EPYC, Intel Xeon).", "r²SCAN response to a field in VASP, 4 runs (96 to 101 atoms): 1,048 to 1,627 s each on 16 vCPUs (AMD EPYC).", "r²SCAN response to a field in VASP (again, by damped steps, as the Born charges had missed their sum rule), 2 runs (99 to 101 atoms): 2,214 to 2,622 s each on 16 vCPUs (AMD EPYC).", "r²SCAN+rVV10 force constants in VASP, 4 runs (96 to 101 atoms): 455 to 921 s each on 16 vCPUs (AMD EPYC).", "r²SCAN+rVV10 elastic constants in VASP, 6 runs (96 to 102 atoms): 820 to 1,404 s each on 16 vCPUs (AMD EPYC, Intel Xeon).", "HSE06 levels in VASP, 4 runs (96 to 101 atoms): 164 to 204 s each on 16 vCPUs (AMD EPYC).", "r²SCAN optical spectrum in VASP, 4 runs (96 to 101 atoms): 572 to 901 s each on 16 vCPUs (AMD EPYC, Intel Xeon)."]}